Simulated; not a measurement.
{"formula": "RbRhSe2", "space_group": "R-3m", "property": "spin–orbit splittings at the band edges", "method": {"name": "r²SCAN with spin–orbit coupling", "program": "dft", "known_error": "In our tests on 11 semiconductors with no atom heavier than tellurium, r²SCAN's split-off energies were typically 5% under the measured ones (in Carrier and Wei, arXiv:cond-mat/0403409), while its gaps are usually too narrow, and its spin splittings have had only one test against measurement (Sakano et al., arXiv:1205.3005)."}, "notes": ["The bands, and so the gap, were made self-consistent with spin–orbit coupling, with no atom moved.", "The crystal has an inversion, which with time reversal keeps every level twofold, so no band's spins are split.", "Coordinates of k are in the reciprocal axes of the conventional cell."], "values": {"r²SCAN_gap_without_the_coupling_eV": 1.04, "r²SCAN_gap_with_the_coupling_eV": 1.01, "valence_top_at": "near k = (0.14, 0, 1.22)", "conduction_bottom_at": "near k = (0.25, 0, 0.75)", "valence_spin_splitting_meV": 0, "valence_spin_splitting_coefficient_α_eV_Å": 0, "conduction_spin_splitting_meV": 0, "conduction_spin_splitting_coefficient_α_eV_Å": 0}, "structure": {"cell": {"a": 3.879, "c": 22.185}, "sites": [["Rb", "3a", 0, 0, 0], ["Rh", "3b", 0, 0, 0.5], ["Se", "6c", 0, 0, 0.2207]], "relaxed_in": "r²SCAN", "starting_structure": "a calculated one, made by putting other elements into a structure from the Materials Project or the Crystallography Open Database and relaxing it with the learned potential PET-OMat"}, "ground_state": {"method": "r²SCAN", "program": "dft", "energy_above_hull_meV_per_atom": 0, "magnetic_order": "none"}, "notes_on_the_results": {"notes": ["Without the coupling, neither edge is a threefold level that lies clear of the other bands, so no split-off energy is given.", "The remaining notes are on the crystal's structure and ground state.", "At its size, the gap in r²SCAN is typically 20 to 40% too narrow, by our tests, and can be under half the real one."]}, "run_times": {"this_property": ["r²SCAN+SOC single point with band energies (4 atoms, 100 k-points, with a search for the band edges over many further k-points): 7 s on 16 vCPUs (Intel Xeon)."]}}